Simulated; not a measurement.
{"formula": "Na3Cd2FeO6", "space_group": "C2/m", "property": "effective masses", "method": {"name": "r²SCAN+U without spin–orbit coupling or phonons, as the bare bands' conductivity masses, averaged over each edge's carriers at 300 K", "program": "The DFT code and BoltzTraP2 26.3.1"}, "notes": ["A carrier's mass is the harmonic mean over directions.", "The distance to the next band is the least at one k-point, among the states within 0.1 eV of the edge.", "The masses are averaged over magnetic domains.", "The moments are held in their order, which a real crystal may have lost at 300 K. Another order, even of nearly the same energy, can halve or double a heavy mass.", "These masses can depend strongly on the U, and with the same U two codes differed by a quarter in one of our tests. Real carriers in such a crystal may hop as small polarons, which are left out.", "The remaining notes are on the crystal's structure and ground state.", "In our tests on oxides, the gap in r²SCAN with a U missed measured ones by 0.5 eV on average, and was about as often too wide as too narrow.", "r²SCAN+U can choose the wrong magnetic order, or give one to a crystal that really has none."], "caution": "Some of these results are doubtful; see the notes after them.", "structure": {"cell": {"a": 5.59, "b": 9.649, "c": 5.654, "beta": 109.89}, "sites": [["Na", "2a", 0, 0, 0], ["Na", "4g", 0, 0.3372, 0], ["Cd", "4h", 0, 0.1673, 0.5], ["Fe", "2d", 0, 0.5, 0.5], ["O", "4i", 0.288, 0, 0.7001], ["O", "8j", 0.2107, 0.3588, 0.7116]], "relaxed_in": "r²SCAN+U (U = 2.5 eV on Fe)", "starting_structure": "a calculated one from the Alexandria database"}, "values": {"electron_mass_mₑ": 4.1, "electron_masses_by_direction_mₑ": {"along b": 2.7, "normal to the ab plane": 3.9, "along a": 9.6}, "electron_density_of_states_mass_mₑ": 3.9, "effective_density_of_conduction_states_at_300_K_per_cm3": 1.9e+20, "distance_to_the_next_conduction_band_of_its_spin_eV": 0.13, "hole_mass_mₑ": 5.1, "hole_masses_by_direction_mₑ": {"along b": 3.8, "along a": 4.0, "normal to the ab plane": 14}, "hole_density_of_states_mass_mₑ": 8.5, "effective_density_of_valence_states_at_300_K_per_cm3": 6.2e+20, "distance_to_the_next_valence_band_of_its_spin_eV": 0.0}, "ground_state": {"method": "r²SCAN+U", "program": "dft", "energy_above_hull_meV_per_atom": 24, "magnetic_order": "antiferromagnetic"}, "notes_on_the_results": {"notes": ["The gap of these bands, 0.85 eV, is well under HSE06's, 1.85, but HSE06 can overstate the gaps of such compounds, so either may be the nearer.", "The magnetic cell is twice as large as the crystal's primitive cell. That folds the bands, so the next band can be the same one, brought from another wavevector.", "The interpolation failed our checks on a uniform k-mesh of 210 points, so these masses are from one of 594, with any finer points near the band edges."], "on_the_method": {"known_error": "We have no test on magnets or on bands as narrow as its electrons' and holes', whose masses depend strongly on the functional and the U, and whose real carriers often hop as small polarons."}}, "run_times": {"this_property": ["r²SCAN+U single point with band energies, 14 runs (24 atoms, 144 k-points, spin-polarised): from 21 s (bands at 1 k-point) to 3.7 min (bands at 320 k-points) on 16 vCPUs, summing to 29 min.", "BoltzTraP2, band interpolation and Boltzmann transport (24 atoms, 16 bands, 527 irreducible k-points): 13 s on 4 vCPUs (AMD EPYC).", "BoltzTraP2, band interpolation and Boltzmann transport (24 atoms, 16 bands, 1,837 irreducible k-points): 62 s on 32 vCPUs (AMD EPYC).", "Together these used 8.3 vCPU-hours."]}}